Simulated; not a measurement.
{"formula": "MnSiB", "space_group": "P2_1/m", "property": "altermagnetism and spin splitting", "method": {"name": "r²SCAN", "program": "dft", "known_error": "Its classing of a given order agreed with a second analysis for all 137 antiferromagnets in our tests, so it is as sure as the calculated order and structure."}, "notes": ["In the calculated order, spins are opposed in all of the Mn–Mn pairs at 2.58 Å and in none at 2.86 Å. The real crystal's pattern can be another."], "caution": "The crystal's structure or ground state is in some doubt; see the notes after the results.", "values": {"is_altermagnet": false, "largest_spin_moment_within_a_sphere_μB": 0.58}, "structure": {"cell": {"a": 4.028, "b": 2.861, "c": 5.205, "beta": 100.77}, "sites": [["Mn", "2e", 0.1711, 0.25, 0.1847], ["Si", "2e", 0.7382, 0.25, 0.4508], ["B", "2e", 0.6345, 0.25, 0.0437]], "relaxed_in": "r²SCAN", "starting_structure": "a calculated one from the Alexandria database"}, "ground_state": {"method": "r²SCAN", "program": "dft", "energy_above_hull_meV_per_atom": 93, "magnetic_order": "antiferromagnetic", "kind_of_order_is_decided_in_this_method": false}, "notes_on_the_results": {"notes": ["It isn't an altermagnet, since an inversion takes one spin's atoms to the other's, which makes the two spins' bands the same at every k-point. None of the orders that were searched is one.", "The remaining notes are on the crystal's structure and ground state.", "The magnetic order is undecided, since the lowest states are too close to rank with confidence. DFT often gives a metal weak moments that the real one lacks, so this one's may not be real."]}}